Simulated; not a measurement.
{"formula": "RaMn2P2", "space_group": "I4/mmm", "property": "magnetocrystalline anisotropy and orbital moments", "method": {"name": "r²SCAN with spin–orbit coupling, in the projected form, by second variation", "program": "dft", "known_error": "On insulators with first-row d³ or high-spin d⁵ ions in our tests, it missed the measured anisotropy by up to 0.35 meV per magnetic atom. On eight of those in the DFT code, second variation missed by up to 0.13 meV, which was half of that crystal's measured value, and gave the wrong sign for one with a tiny anisotropy. r²SCAN has no unique form for spins that can tilt. On 60 random magnets with small cells, in the DFT code but with older PAW data and coarser k-meshes, the spin–orbit part in its multicollinear form, which we trust less, differed from the projected form's by a median of 21%, and had the other sign for 6. In the projected form, second variation came within 10% of self-consistent runs for 56 of the 58 of those that had both."}, "notes": ["In the calculated order, spins are opposed in all of the Mn–Mn pairs at 2.88 Å and in none at 4.08 Å. The real crystal's pattern can be another.", "With so heavy an element, second variation can be a third off a self-consistent result.", "The anisotropy is for 0 K, and includes the dipolar energy. We haven't tested the orbital moments against measurements.", "The remaining notes are on the crystal's structure and ground state.", "Nearly all the compounds of Ra from which the hull is built are copies of like elements' compounds, so a missing competing phase is likelier than usual.", "r²SCAN can choose the wrong magnetic order, or give one to a crystal that really has none."], "caution": "Some of these results are doubtful; see the notes after them.", "structure": {"cell": {"a": 4.08, "c": 13.367}, "sites": [["Ra", "2a", 0, 0, 0], ["Mn", "4d", 0, 0.5, 0.25], ["P", "4e", 0, 0, 0.3513]], "relaxed_in": "r²SCAN", "starting_structure": "a guess, made by putting other elements into another crystal's structure, with its cell estimated from like compounds, by learned potentials and a fit to DFT's volumes"}, "values": {"anisotropy_constant_MJ_per_m3": 0.41, "anisotropy_energy_meV_per_magnetic_atom": 0.14, "easy_axis": "c", "direction_is_clear_of_the_known_error": false, "orbital_moments_μB": {"spins along c": {"Mn": 0.006}, "spins along a": {"Mn": 0.007}}}, "ground_state": {"method": "r²SCAN", "program": "dft", "energy_above_hull_meV_per_atom": 0, "magnetic_order": "antiferromagnetic"}, "notes_on_the_results": {"notes": ["Spin–orbit coupling is added to the collinear state by second variation. In r²SCAN the spin moments within atomic spheres are Mn ±3.76 μB. Without spin–orbit coupling, and on a rough k-mesh, the gap is about 0.7 eV.", "The easy axis comes out as c. Spins at right angles to it, along a, cost 0.141 meV per magnetic atom more, so K = 0.41 MJ/m³, to within about 0.01 from the k-points and their smearing. In our tests on insulators semilocal functionals have missed by as much as this K, so which direction is easiest is in some doubt.", "In meV per magnetic atom, the energy along a less that along c is made of +0.073 from spin–orbit coupling in second variation and +0.068 from the dipolar fields between the atoms (without a sample's shape). Half the change in each element's spin–orbit energy is Ra +0.024, Mn +0.048, P +0.002. That splits what two elements cause together equally between them, and would add up to the first part if second order were exact.", "Orbital moments are means over a site's atoms, projected on orthogonalised (Löwdin) atomic orbitals, in second variation, and positive where parallel to the atom's spin.", "The dipolar part is summed over the spin density of the run without spin–orbit coupling. It leaves out each atom's field on itself, taking an atom to be all the points that lie nearest to it. With touching spheres as the atoms, it would be +0.072 meV per magnetic atom, in place of +0.068.", "In its projected form, r²SCAN sees the spin density only along the direction that is being tested, so a tilt of the spins away from that direction has no exchange field.", "The finest k-mesh has 3,969 points, with a smearing of 0.05 eV. The directions are compared by their free energies at that smearing. The PAW data and the cutoff, of 528 eV, are the defaults of the DFT code.", "The remaining notes are on the crystal's structure and ground state.", "Without a U, the gap in r²SCAN of a compound with moments on an open d shell can be several times too narrow."]}, "run_times": {"this_property": ["r²SCAN single point (5 atoms, 147 k-points, spin-polarised): 16 s on 4 vCPUs (Intel Xeon).", "NumPy and SciPy, dipolar sum over the spin density: 4 s on 4 vCPUs (Intel Xeon).", "r²SCAN single point with force-theorem magnetic anisotropy, continued from the converged state, 2 runs (5 atoms, 147 k-points, spin-polarised): 98 s (1,176-point k-mesh for the non-self-consistent bands) and 2.6 min (3,969-point k-mesh for the non-self-consistent bands) on 4 vCPUs (Intel Xeon).", "Together these used 18 vCPU-minutes."]}}